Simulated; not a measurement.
{"material": "amorphous La₈₁Al₁₄Hf₅ oxynitride with 5% N", "family": "amorphous high-κ oxides", "design": {"base": "La", "second": "Hf", "second_percent": 5, "third": "Al", "third_percent": 14, "fourth": null, "fourth_percent": 0, "nitrogen": 5}, "nominal_atomic_percent": {"Al": 5.63, "Hf": 2.01, "La": 32.56, "N": 2.99, "O": 56.81}, "method": "The learned potential PET-MAD-S 1.6 cooled 6 melts of about 100 atoms (starting temperature 3700 to 4000 K) at 82 to 270 K/ps, with its pressure corrected to DFT's, to 45% of their starting temperature, and then to 300 K in a few ps. r²SCAN+rVV10 then relaxed each glass's atoms and volume at 0 K. Springs kept the hot anions from pairing. So fast a quench leaves more disorder than a real glass has, and the composition may really crystallise or unmix. VASP then calculated the cells in r²SCAN+rVV10 at one k-point, without spin. A cell counts as relaxed if no force is over 0.15 eV/Å. A learned potential proposes how the ions follow a strain or a field, and directions in which it slides are pinned. That can leave one cell's modulus a fifth too high. The moduli are Voigt's averages, an upper bound. Neighbours are counted within 1.32 times the cation's usual distance to its three nearest anions, and their means are over the cations. The mean bond length averages each kind of bond's median. The formation energy is from the elements' crystals and molecules, whose runs had their own cutoff and k-meshes, with no correction. The electrons' responses are plain r²SCAN's. The spectrum is of independent electrons on a finer mesh, with the empty bands raised by HSE06's shift. Tauc's line is fitted where α is 30,000 to 200,000 per cm, and no gap is given where it ends well below the cells' lowest transitions. The index is at 633 nm, from ε∞ in a finite field, with that spectrum's dispersion.", "check_against_measurements": {"summary": "Against measurements on dense films and bulk glasses of oxides and oxynitrides, this method's mean error, and its root-mean-square error in a change, were: density 1% low and 5% (45 cases); Young's modulus 18% low and 21% (29 cases); index 1% high and 3% (34 cases); dielectric constant κ 3% low and 37% (76 cases); Tauc gap 13% low and 23% (31 cases, and 1 with no value). Over amorphous materials of all sorts, they were 1% high and 2% for 50 bond lengths, and 1% high and 13% for 53 coordination numbers. No formation energy or thermal conductivity was compared.", "properties": {"density": {"bar": "met", "least_change_taken_as_resolved": "12%"}, "Young's modulus": {"bar": "missed, with an error in a change of 21% (23% among films), against a bar of 11% and 64% for predicting no change", "least_change_taken_as_resolved": "26%"}, "refractive index": {"bar": "missed, with an error in a change of 4.1% among films, against a bar of 3.5% and 19% for predicting no change", "least_change_taken_as_resolved": "7%"}, "dielectric constant κ": {"bar": "missed, with an error in a change of 37% (45% among films), against a bar of 15% and 90% for predicting no change", "least_change_taken_as_resolved": "57%"}, "Tauc gap": {"bar": "missed, with an error in a change of 23%, against a bar of 9% and 39% for predicting no change", "least_change_taken_as_resolved": "26%"}, "mean bond length": {"bar": "missed, with an error in a change of 2.7% among films, against a bar of 2% and 22% for predicting no change", "least_change_taken_as_resolved": "4%"}, "mean coordination number": {"bar": "missed, with an error in a change of 13% (15% among films), against a bar of 10% and 69% for predicting no change", "least_change_taken_as_resolved": "17%"}}}, "known_limit": "In the comparison with measurements, five of nine films with much La or Zr had a calculated κ of 1.6 to 1.8 times the measured one, though two of LaLuO₃ had a third too little. So a rise in κ that comes from adding either may not be real.", "density_g_per_cm3": {"mean": 6.098, "standard_error": 0.049, "cells": 6}, "youngs_modulus_gpa": {"mean": 77.87, "standard_error": 3.198, "cells": 6}, "refractive_index": {"mean": 2.071, "standard_error": 0.006, "cells": 4}, "static_dielectric_constant": {"mean": 25.434, "standard_error": 2.049, "cells": 4}, "tauc_gap_ev": {"mean": 3.853, "standard_error": 0.176, "cells": 4}, "mean_coordination": {"mean": 6.149, "standard_error": 0.074, "cells": 6}, "mean_bond_length_angstrom": {"mean": 2.392, "standard_error": 0.007, "cells": 6}, "formation_energy_ev_per_atom": {"mean": -3.508, "standard_error": 0.007, "cells": 6}, "reuss_lower_bound_on_youngs_modulus_gpa": 64.919, "neighbours": {"Al": {"N": {"number": 0.235, "median_distance_angstrom": 1.863}, "O": {"number": 3.765, "median_distance_angstrom": 1.768}}, "Hf": {"N": {"number": 0.583, "median_distance_angstrom": 2.048}, "O": {"number": 5.0, "median_distance_angstrom": 2.08}}, "La": {"N": {"number": 0.311, "median_distance_angstrom": 2.449}, "O": {"number": 6.245, "median_distance_angstrom": 2.475}}, "N": {"Al": {"number": 0.444, "median_distance_angstrom": 1.863}, "Hf": {"number": 0.389, "median_distance_angstrom": 2.048}, "La": {"number": 3.389, "median_distance_angstrom": 2.449}}, "O": {"Al": {"number": 0.374, "median_distance_angstrom": 1.768}, "Hf": {"number": 0.175, "median_distance_angstrom": 2.08}, "La": {"number": 3.579, "median_distance_angstrom": 2.475}}}, "spectrum": {"note": "Near and below the gap it includes the defect states that so fast a quench leaves.", "photon_energy_ev": [2.9, 3.4, 3.9, 4.4, 4.9, 5.4, 5.9, 6.4, 6.9], "epsilon_2": [0.0, 0.01, 0.033, 0.237, 0.494, 0.911, 1.701, 2.797, 4.394]}, "notes_on_the_results": {"remarks": ["2 of the 6 melts showed Bragg peaks at first, and ended amorphous only when cooled again, faster.", "HSE06's highest filled and lowest empty levels at Γ, which may be a defect's, lie 3.24, 3.27, 3.71, 3.76 eV apart in the cells. It puts the six levels on each side of the gap 0.91 eV further apart, on average, than r²SCAN does.", "Tauc's line is fitted to the cells' mean r²SCAN spectrum of independent electrons, raised by that much, where α is 30,000 to 200,000 cm⁻¹. α first reaches 10,000 cm⁻¹ at 4.15 eV and 100,000 cm⁻¹ at 5.40 eV.", "The cells' own indices are 2.088, 2.069, 2.069, 2.057, and those cells' mean density is 6.051 g/cm³."]}, "run_times": ["melt and quench on the learned potential PET-MAD-S 1.6 (with VASP's single points, to correct its pressure), 6 runs (97 to 102 atoms): 6,593 to 16,364 s each on 4 vCPUs (AMD EPYC).", "r²SCAN+rVV10 relaxation in VASP, 6 runs (97 to 102 atoms): 1,093 to 9,157 s each on 16 vCPUs (AMD EPYC, Intel Xeon).", "r²SCAN response to a field in VASP, 4 runs (97 to 102 atoms): 3,300 to 5,521 s each on 16 vCPUs (AMD EPYC).", "r²SCAN+rVV10 force constants in VASP, 4 runs (97 to 102 atoms): 1,170 to 3,433 s each on 16 vCPUs (AMD EPYC).", "r²SCAN+rVV10 elastic constants in VASP, 6 runs (97 to 102 atoms): 2,184 to 5,235 s each on 16 vCPUs (AMD EPYC, Intel Xeon).", "HSE06 levels in VASP, 4 runs (97 to 102 atoms): 561 to 657 s each on 16 vCPUs (AMD EPYC).", "r²SCAN optical spectrum in VASP, 4 runs (97 to 102 atoms): 1,363 to 2,899 s each on 16 vCPUs (AMD EPYC, Intel Xeon)."]}